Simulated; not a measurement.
{"formula": "La12Ni5Bi", "space_group": "Immm", "property": "orbital make-up of the electronic states", "method": {"name": "r²SCAN, with Löwdin's projections of the states", "program": "our DFT code", "known_error": "In our tests on 61 crystals, our DFT code and VASP agreed within 0.05 eV on a centre and 1 point on a share nine times in ten, but another choice of orbitals often changes a share by 10 to 60% of itself, and typically moves a centre by 0.1 eV, or by 0.3 for an early metal's d and 0.7 for a metal's p."}, "notes": ["Our DFT code projects the states on free atoms' orbitals, made orthogonal by Löwdin's method, and our own script averages over energy, so counts and shares are approximate.", "A shell's centre is the mean energy of the middle 80% of its filled states, over all its element's atoms, and its marks are the means around their 10% and 90% points. Its count includes its share of the bonds, so a formally empty shell has one too.", "Energies are from the Fermi level, and states are counted down to −12 eV, or −17 for La 5d, Bi 6s and Bi 6p. A shell may have gaps between its marks, so its centre is a mean and needn't be a level. Weight in a distant band can pull a mark far out, and the centre too.", "Densities of states are of both spins, and are converged to about 5%, except beside narrow peaks and in dips. Those at the Fermi level are averaged over about 0.1 eV, so beside a steep edge they take in its tail.", "The rest of the states lies in shells that aren't named, such as most elements' outer s, or in no orbital, as between the atoms. Most metals' empty p shells aren't projected on, so their neighbours' counts and shares take in part of that weight.", "The d shell of La is wide enough to take in part of the neighbours' states, so its weight in the filled states and at the Fermi level can be too high.", "The f shell of La is empty in the free atom, so its count is mixed in from other states, and its weight in the filled states and at the Fermi level depends much on the projection.", "These states are calculated without spin–orbit coupling, which would split Bi 6p."], "structure": {"cell": {"a": 9.743, "b": 10.147, "c": 10.685}, "sites": [["La", "8l", 0, 0.1864, 0.1919], ["La", "8m", 0.3154, 0, 0.325], ["La", "8n", 0.3091, 0.1775, 0], ["Ni", "2a", 0, 0, 0], ["Ni", "4g", 0, 0.3682, 0], ["Ni", "4j", 0.5, 0, 0.124], ["Bi", "2c", 0.5, 0.5, 0]], "relaxed_in": "r²SCAN", "starting_structure": "a calculated one from the Alexandria database"}, "values": {"filled_shells": {"La 5d": {"electrons_per_atom": 2.3, "centre_eV": -1.54, "lower_mark_eV": -3.1, "upper_mark_eV": -0.2}, "La 4f": {"electrons_per_atom": 0.2, "centre_eV": -1.42, "lower_mark_eV": -2.7, "upper_mark_eV": -0.2}, "Ni 3d": {"electrons_per_atom": 8.8, "centre_eV": -2.16, "lower_mark_eV": -2.7, "upper_mark_eV": -1.5}, "Bi 6s": {"electrons_per_atom": 1.7, "centre_eV": -11.0, "lower_mark_eV": -11.0, "upper_mark_eV": -10.4}, "Bi 6p": {"electrons_per_atom": 3.7, "centre_eV": -2.63, "lower_mark_eV": -3.3, "upper_mark_eV": -1.3}}, "states_at_the_fermi_level_per_eV_per_atom": 0.91, "mean_states_per_eV_per_atom_in_ranges_from_the_fermi_level": {"−1.5 to 0 eV": 0.9, "−0.3 to 0 eV": 0.89, "0 to 0.3 eV": 0.89, "0 to 1.5 eV": 1.39}, "shares_at_the_fermi_level_percent": {"La 5d": 69, "La 4f": 7, "Ni 3d": 7, "Bi 6p": 2, "the rest": 15}, "states_at_the_fermi_level_per_eV_per_atom_of_its_element": {"La 5d": 0.93, "La 4f": 0.099, "Ni 3d": 0.24, "Bi 6s": 0.025, "Bi 6p": 0.27}}, "ground_state": {"method": "r²SCAN", "program": "our DFT code", "energy_above_hull_meV_per_atom": 16, "magnetic_order": "none"}, "notes_on_the_results": {"notes": ["Within 1.5 eV of the Fermi level the density of states, per eV and atom and averaged over about 0.1 eV, is highest (2.09) at the upper end of that range. Within 1.5 eV of the Fermi level it is lowest (0.79) at −0.40 eV."]}, "run_times": {"this_property": ["Our DFT code, r²SCAN single point with density of states (18 atoms, 5×5×5 k-mesh, 10×10×10 k-mesh for the density of states): 7.3 min on 16 vCPUs (Intel Xeon)."]}}